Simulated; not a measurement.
{"formula": "Cs3Sc(AsO4)2", "space_group": "P-3m1", "property": "relaxed structure and formation energy", "method": {"name": "r²SCAN", "program": "dft", "known_error": "On oxides and halides in our tests, it missed measured formation enthalpies by 0.07 eV per atom and volumes by 1% on average. Its competing phases and elements may have used any of our builds. Put on one zero, their energies agreed within 0.13 meV per atom in nine of ten, but about one magnetic run in fifty ended in another state."}, "notes": ["A learned potential took the relaxation's first steps, and DFT finished it. No distortion of lower symmetry was looked for, except any that an order of spins or orbitals brings, so the crystal may be unstable against one.", "The hull is built from a list of measured and predicted phases of these elements, in the same method. Most of those were relaxed by a learned potential and then loosely by DFT, which in a few left the potential's cell as it was.", "In our tests the cohesive energies of 22 transition metals missed by 0.4 eV per atom on average, and a compound carries its elements' errors in proportion.", "A label such as Cs1 counts that element's sites, in the structure's order.", "The formation energy is relative to bcc Cs, hcp Sc (ferromagnetic in r²SCAN, unlike the real metal; the moments lower that metal by about 40 meV per Sc atom), black As (not its usual form) and O₂ molecules.", "Our list of phases has no other structure of this formula, so none was compared.", "The gap in r²SCAN is typically 20 to 30% too narrow, by our tests."], "values": {"formation_energy_eV_per_atom": -2.162, "energy_above_hull_meV_per_atom": 0, "cohesive_energy_eV_per_atom": 4.63, "band_gap_eV": 4.62, "gap_is_direct": false, "least_direct_gap_eV": 4.77, "density_g_per_cm3": 4.78, "volume_Å3_per_atom": 17.91, "magnetic_order": "none", "dimensions_of_bonding": 3, "is_polar": false, "nearest_neighbours_Å": {"As–O": 1.67, "Sc–O": 2.11, "Cs–O": 2.92}, "neighbours": {"Cs1": "12 O (6 at 3.47 and 6 at 3.56 Å)", "Cs2": "10 O (1 at 2.92, 6 at 3.10 and 3 at 3.53 Å) [3 more O at 3.84 Å]", "Sc": "6 O at 2.11 Å [ScO₆ octahedron]", "As": "4 O (1 at 1.67 and 3 at 1.70 Å) [AsO₄ tetrahedron]", "O1": "1 As at 1.67 Å and 7 Cs (1 at 2.92, 3 at 3.47 and 3 at 3.53 Å)", "O2": "1 As at 1.70 Å, 1 Sc at 2.11 Å (As–O–Sc 164°) and 3 Cs (2 at 3.10 and 1 at 3.56 Å)"}, "shortest_distances_of_other_pairs_Å": {"Cs–As": 3.4, "Cs–Cs": 3.91}, "lowest_mixture_of_other_formulas": [{"formula": "Cs5As3O10", "space_group": "P2_12_12_1", "share_of_atoms": 0.735, "formation_energy_eV_per_atom": -1.785, "structure_is_by_analogy": true}, {"formula": "Sc2O3", "space_group": "Ia-3", "share_of_atoms": 0.153, "formation_energy_eV_per_atom": -3.857, "structure_is_from": "the Materials Project"}, {"formula": "CsScAs2O7", "space_group": "P2_1/c", "share_of_atoms": 0.112, "formation_energy_eV_per_atom": -2.15, "structure_is_by_analogy": true}], "energy_above_that_mixture_meV_per_atom": -19}, "structure": {"cell": {"a": 5.802, "c": 8.602}, "sites": [["Cs", "1a", 0, 0, 0], ["Cs", "2d", "1/3", "2/3", 0.2344], ["Sc", "1b", 0, 0, 0.5], ["As", "2d", "1/3", "2/3", 0.7013], ["O", "2d", "1/3", "2/3", 0.8956], ["O", "6i", 0.1729, 0.8271, 0.6394]], "relaxed_in": "r²SCAN", "before_relaxation": {"source": "a guess, made by putting other elements into another crystal's structure, and relaxing or resizing it with learned potentials", "space_group": "P-3m1", "cell": {"a": 5.807, "c": 8.567}, "sites": [["Cs", "1a", 0, 0, 0], ["Cs", "2d", "1/3", "2/3", 0.2357], ["Sc", "1b", 0, 0, 0.5], ["As", "2d", "1/3", "2/3", 0.7021], ["O", "2d", "1/3", "2/3", 0.8974], ["O", "6i", 0.1729, 0.8271, 0.6397]]}}, "notes_on_the_results": {"notes": ["Through its 6 O, Sc shares corners with 6 As. Through its 4 O, As shares corners with 3 Sc. That count leaves out Cs.", "The relaxed crystal is itself among the listed phases, one built by analogy with a form of Cs₃ScP₂O₈.", "No moments survive from a start with parallel spins.", "The band gap is indirect, from A to Γ. The least direct gap lies at a point near k = (0, 0, 0.2). Here k is in the reciprocal axes of the conventional cell."]}, "run_times": {"relaxation_and_ground_state": ["The learned potential PET-MAD, first guess at the structure, which DFT may not use (14 atoms): 8 s on 4 vCPUs (Intel Xeon).", "r²SCAN single point, 2 runs (14 atoms): 16 s (240 k-points) and 21 s (48 k-points, spin-polarised) on 4 vCPUs (Intel Xeon).", "r²SCAN relaxation (14 atoms, 48 k-points, 6 steps): 25 s on 4 vCPUs (Intel Xeon).", "r²SCAN single point with band energies, 3 runs (14 atoms, 48 k-points): from 10 s (bands at 18 k-points) to 17 s (bands at 46 k-points) on 4 vCPUs (Intel Xeon), summing to 38 s.", "Together these used 7.2 vCPU-minutes."]}}